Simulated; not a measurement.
{"formula": "NiPdPt4", "space_group": "P4/mmm", "property": "relaxed structure and formation energy", "method": {"name": "r²SCAN", "program": "dft", "known_error": "On magnetic metals in our tests, it missed measured formation enthalpies by 0.08 eV per atom and volumes by 2% on average. Its competing phases and elements may have used any of our builds. Put on one zero, their energies agreed within 0.13 meV per atom in nine of ten, but about one magnetic run in fifty ended in another state."}, "notes": ["A learned potential took the relaxation's first steps, and DFT finished it. No distortion of lower symmetry was looked for, except any that an order of spins or orbitals brings, so the crystal may be unstable against one.", "The values with spin–orbit coupling rest on a further run, with no atom moved and the spins started along c. All the others leave it out.", "The hull is built from a list of measured and predicted phases of these elements, in the same method. Most of those were relaxed by a learned potential and then loosely by DFT, which in a few left the potential's cell as it was.", "In our tests the cohesive energies of 22 transition metals missed by 0.4 eV per atom on average, and a compound carries its elements' errors in proportion.", "The states at the Fermi level are averaged over about 0.1 eV.", "A label such as Pt1 counts that element's sites, in the structure's order.", "The formation energy is relative to ferromagnetic fcc Ni, fcc Pd (ferromagnetic in r²SCAN, unlike the real metal; the moments lower that metal by about 10 meV per Pd atom) and fcc Pt.", "Our list of phases has no other structure of this formula, so none was compared.", "r²SCAN can give a metal moments that are too large, or that the real one lacks, and can choose the wrong order."], "caution": "Some of these results are doubtful; see the notes after them.", "structure": {"cell": {"a": 2.748, "c": 11.539}, "sites": [["Ni", "1a", 0, 0, 0], ["Pd", "1d", 0.5, 0.5, 0.5], ["Pt", "2g", 0, 0, 0.3266], ["Pt", "2h", 0.5, 0.5, 0.1496]], "relaxed_in": "r²SCAN", "before_relaxation": {"source": "a calculated one from the Alexandria database", "space_group": "P4/mmm", "cell": {"a": 2.766, "c": 11.683}, "sites": [["Ni", "1a", 0, 0, 0], ["Pd", "1d", 0.5, 0.5, 0.5], ["Pt", "2g", 0, 0, 0.3264], ["Pt", "2h", 0.5, 0.5, 0.1504]]}}, "values": {"formation_energy_eV_per_atom": -0.072, "energy_above_hull_meV_per_atom": 13, "cohesive_energy_eV_per_atom": 5.32, "band_gap_eV": 0.0, "states_at_fermi_level_per_eV_per_atom": 1.08, "unenhanced_sommerfeld_coefficient_mJ_per_K2_per_mol_of_atoms": 2.55, "density_g_per_cm3": 18.02, "volume_Å3_per_atom": 14.52, "magnetic_order": "ferromagnetic", "kind_of_order_is_decided_in_this_method": false, "net_moment_μB_per_formula_unit": 2.65, "formation_energy_with_spin_orbit_eV_per_atom": -0.066, "band_gap_with_spin_orbit_eV": 0.0, "states_at_fermi_level_with_spin_orbit_per_eV_per_atom": 1.18, "dimensions_of_bonding": 3, "is_polar": false, "nearest_neighbours_Å": {"Ni–Pt": 2.6, "Pd–Pd": 2.75, "Pt–Pt": 2.75}, "neighbours": {"Ni": "8 Pt at 2.60 Å and 4 Ni at 2.75 Å [cuboctahedron]", "Pd": "4 Pd at 2.75 Å and 8 Pt at 2.79 Å [cuboctahedron]", "Pt1": "8 Pt (4 at 2.75 and 4 at 2.82 Å) and 4 Pd at 2.79 Å [cuboctahedron]", "Pt2": "4 Ni at 2.60 Å and 8 Pt (4 at 2.75 and 4 at 2.82 Å) [cuboctahedron]"}, "lowest_mixture_of_other_formulas": [{"formula": "NiPdPt2", "space_group": "P4/mmm", "share_of_atoms": 0.37, "formation_energy_eV_per_atom": -0.12, "structure_is_from": "Alexandria"}, {"formula": "Ni2Pt7", "space_group": "P-31m", "share_of_atoms": 0.333, "formation_energy_eV_per_atom": -0.093, "structure_is_from": "Alexandria"}, {"formula": "PdPt3", "space_group": "Cmmm", "share_of_atoms": 0.296, "formation_energy_eV_per_atom": -0.03, "structure_is_from": "Alexandria"}], "energy_above_that_mixture_meV_per_atom": 13}, "notes_on_the_results": {"notes": ["The relaxed crystal is itself among the listed phases, one from Alexandria.", "The magnetic order is undecided, since the lowest states are too close to rank with confidence."]}, "run_times": {"relaxation_and_ground_state": ["The learned potential PET-OMat, first guess at the structure, which DFT may not use (6 atoms): 11 s on 4 vCPUs (AMD EPYC).", "r²SCAN single point, 14 runs: from 7 s (6 atoms, 484 k-points, light settings) to 33 s (12 atoms, 256 k-points, spin-polarised, light settings) on 4 vCPUs (AMD EPYC), summing to 4.5 min.", "r²SCAN single point, 8 runs (spin-polarised): from 10 s (12 atoms, 256 k-points, light settings) to 42 s (24 atoms, 196 k-points, light settings) on 16 vCPUs (AMD EPYC), summing to 2.6 min.", "r²SCAN relaxation, 4 runs (spin-polarised): from 10 s (6 atoms, 484 k-points, 5 steps) to 37 s (12 atoms, 648 k-points, 5 steps) on 16 vCPUs (AMD EPYC), summing to 74 s.", "r²SCAN single point with band energies (6 atoms, 1,296 k-points, bands at 241 k-points, spin-polarised): 17 s on 16 vCPUs (AMD EPYC).", "r²SCAN single point with density of states (6 atoms, 363 k-points, 2,904-point k-mesh for the density of states, spin-polarised): 11 s on 16 vCPUs (AMD EPYC).", "r²SCAN+SOC single point with density of states (6 atoms, 363 k-points, 2,904-point k-mesh for the density of states): 27 s on 16 vCPUs (AMD EPYC).", "Together these used 95 vCPU-minutes."]}}